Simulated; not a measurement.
{"formula": "Ca2Ir3ZnAl4", "space_group": "P-4m2", "property": "optical response and colour of a metal", "method": {"name": "r²SCAN", "program": "dft", "known_error": "In our tests on 21 metals, its reflectance near 633 nm missed the measured one by 4 percentage points in the median, but by 19 to 28 in copper, TiN and AuAl₂, and in an earlier test by 38 in VN."}, "notes": ["The spectrum is that of independent particles, without local fields or spin–orbit coupling. The free electrons' damping isn't calculated, but taken as 0.1 eV. The transitions between bands are smeared by 0.1 eV, and their lifetimes, which would smooth peaks and dips, are left out.", "A reflectance is a flat surface's at normal incidence, and the colour is that of its mirror reflection in daylight. They and ε are means over polarisations. The film is free-standing and has that mean ε, and the sunlight is AM1.5G. The sphere is far smaller than the wavelength, and a value for a range is a mean over photon energy.", "The lowest plasmon is taken as the first energy at which ε₁ rises through zero with an ε₂ under 2, or under 5 if that zero is sharp. The strongest peak of energy loss can lie far higher. Over 8 eV ε₁ often grazes zero, so the plasmon can be many eV wide, and another zero could have counted. Its energy hasn't been tested against measurement."], "structure": {"cell": {"a": 4.116, "c": 10.724}, "sites": [["Ca", "2g", 0, 0.5, 0.2559], ["Ir", "1a", 0, 0, 0], ["Ir", "2g", 0, 0.5, 0.6337], ["Zn", "1b", 0.5, 0.5, 0], ["Al", "1c", 0.5, 0.5, 0.5], ["Al", "1d", 0, 0, 0.5], ["Al", "2g", 0, 0.5, 0.8664]], "relaxed_in": "r²SCAN", "starting_structure": "a calculated one from the Alexandria database"}, "values": {"unscreened_plasma_energy_of_free_electrons_eV": 4.22, "least_unscreened_plasma_energy_over_polarisations_eV": 3.32, "polarisation_of_plasmon_and_onset": "across c", "lowest_plasmon_eV": 15.63, "interband_onset_eV": null, "reflectance_percent": {"450 nm": 55, "550 nm": 58, "633 nm": 67, "650 nm": 68}, "permittivity_at_633_nm": {"ε1": -11, "ε2": 16}, "interband_ε2": {"0.5 eV": 97, "0.75 eV": 64, "1 eV": 47, "1.25 eV": 32, "1.5 eV": 24, "2 eV": 15, "3 eV": 11, "5 eV": 4.5}, "plasmonic_quality_−ε1/ε2_at_633_nm": 0.71, "colour_CIELAB": {"L*": 82, "a*": 4, "b*": 5, "C*": 6}, "sunlight_absorbed_by_an_opaque_piece_percent": 34, "daylight_through_a_10_nm_film_percent": 30, "width_of_hyperbolic_range_eV": 0.0, "absorption_of_a_small_sphere_in_water_um2_per_um3": {"400 to 700 nm": 20, "700 to 1350 nm": 4.3}, "mean_interband_ε2_from_800_to_2500_nm": 49}, "ground_state": {"method": "r²SCAN", "program": "dft", "energy_above_hull_meV_per_atom": 96, "magnetic_order": "none"}, "notes_on_the_results": {"notes": ["The free electrons' plasma energy is 4.22 eV (4.6 across c and 3.3 along c). The plasmon is given for light polarised across c, where the crystal conducts best. That polarisation's ε₁ first rises through zero at 6.21 eV, but with an ε₂ of 3.3 that is too damped to count as a plasmon. With such a loss a zero counts only if its width is under a fifth of its energy, and this one's width is 1.74 eV. The lowest zero that is sharp, or has little loss, is the plasmon at 15.63 eV.", "Up to 8 eV, the mean ε₂ of the transitions between bands has a local peak of 4.9 at 7.4 eV. For light polarised across c, the ε₂ of the transitions between bands is already over 1 at 0.3 eV, the lowest energy that is looked at, so no onset is given. A clear window, in which it stays under 1 just above the plasmon, is looked for only where the plasmon lies under 5 eV.", "The absorption of a small sphere of it in water has no strong, clear peak between 0.5 and 5 eV, but rises to 94 μm² per μm³ by 5 eV. The sphere's plasmon needs ε₁ near −3.5 and a small ε₂.", "From 6.22 eV to 6.51 eV, ε₁ is negative for one polarisation and positive for another, and that is the widest of several such stretches. But to count as hyperbolic it has to be larger in size than ε₂ in both, and no such range is 0.05 eV wide. Within that stretch it comes nearest at 6.36 eV, where ε is 0.59 + 3.4i across c and −0.63 + 3.6i along c."]}, "run_times": {"this_property": ["r²SCAN single point with independent-particle optics (10 atoms, 324 k-points, 162-point k-mesh for the optics, 131 bands, k·p interpolation between the k-points): 1.9 min on 4 vCPUs (Intel Xeon)."]}}